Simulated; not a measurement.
{"formula": "Sc5Pd4Ga", "space_group": "P4/mmm", "property": "plasma frequency and Fermi velocity", "method": {"name": "r²SCAN", "program": "The DFT code and BoltzTraP2 26.3.1", "known_error": "In our tests on 28 metals, its plasma frequencies missed the measured ones by 13% in the median and were mostly too high, most of all in the magnets Fe and FeSn, at 1.7 and 2.6 times the measured."}, "notes": ["BoltzTraP2 interpolated the bands from 304 irreducible k-points. The sums over the Fermi surface are at 300 K, without spin–orbit coupling. The plasma frequency is Drude's, unscreened. All electrons are taken to have one mean free path λ, which isn't calculated. Correlations that make electrons heavier are left out."], "values": {"plasma_frequency_eV": 5.11, "rms_fermi_velocity_1e5_m_per_s": 5.53, "resistivity_times_mean_free_path_1e-16_ohm_m2": 11.0, "lowest_plasma_frequency_eV": 4.21, "highest_plasma_frequency_eV": 5.51, "resistivity_times_mean_free_path_along_best_axis_1e-16_ohm_m2": 9.77, "resistivity_times_mean_free_path_along_worst_axis_1e-16_ohm_m2": 14.9}, "structure": {"cell": {"a": 3.298, "c": 16.588}, "sites": [["Sc", "1a", 0, 0, 0], ["Sc", "2g", 0, 0, 0.1989], ["Sc", "2g", 0, 0, 0.3967], ["Pd", "2h", 0.5, 0.5, 0.1001], ["Pd", "2h", 0.5, 0.5, 0.3008], ["Ga", "1d", 0.5, 0.5, 0.5]], "relaxed_in": "r²SCAN", "starting_structure": "a calculated one from the Alexandria database"}, "ground_state": {"method": "r²SCAN", "program": "dft", "energy_above_hull_meV_per_atom": 2, "magnetic_order": "none"}, "notes_on_the_results": {"notes": ["The plasma frequency is 5.51 eV in the ab plane and 4.21 along c, with a root mean square of 5.11. On their own k-mesh, these sums have 0.59 states per eV and atom at the Fermi level.", "The resistivity times λ is 9.77 × 10⁻¹⁶ Ω m² in the ab plane and 14.9 along c, with a harmonic mean of 11.0."]}, "run_times": {"this_property": ["r²SCAN single point with band energies (10 atoms, 288 k-points, bands at 56 k-points): 24 s on 4 vCPUs (AMD EPYC).", "r²SCAN single point with band energies, 4 runs (10 atoms, 288 k-points): from 11 s (bands at 128 k-points) to 22 s (bands at 320 k-points) on 16 vCPUs (AMD EPYC), summing to 69 s.", "BoltzTraP2, band interpolation and Boltzmann transport, 3 runs (10 atoms, 9 bands): from 7 s (304 irreducible k-points) to 8 s (128 irreducible k-points) on 4 vCPUs (AMD EPYC), summing to 23 s.", "Together these used 22 vCPU-minutes."]}}